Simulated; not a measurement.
{"step": "CO* → C* + O*", "face": "TaSi₂(10-12)", "about": "Part of a network of reactions for the thermal atomic layer deposition of TaSi2 on itself. The slab was cut from the crystal at rev-vdW-DF2's lattice (a = 4.800, c = 6.586 Å), and is 7.6 Å thick, with its lowest 52% of atoms held and Si outermost. In rev-vdW-DF2 it had the lowest surface energy of 24 endings of 6 low-index faces that aren't polar, each in its smallest cell, at chemical potentials midway between those of the film's equilibria with its two neighbouring solids. In rev-vdW-DF2's tests of this slab with Cl, CO and an adatom, a finer k-mesh than the energies' moved an energy of adsorption by up to 0.009 eV (0.6%), a wider cell (where the site was the same) by 0.01 eV (0.7%), and more held layers by 0.06 eV (3.8%), where the percentages are of those energies' mean size.", "method": "Plane-wave PAW DFT in our DFT code. rev-vdW-DF2 made the structures and vibrations, from starts that learned potentials proposed, and r²SCAN+rVV10, optB88-vdW and RPBE are single points on those structures. optB88-vdW is close kin to rev-vdW-DF2, so their agreement shows little, and RPBE has no dispersion, so it binds large fragments too weakly. A star marks what is adsorbed. Each fragment is alone in its cell on a clean face, where a film that grows is crowded and rough. Energies are electronic, with no zero-point energy unless they say so. The slab is Ta27Si60, with its lowest 45 atoms held, in a cell of 1.53 nm² by 22.5 Å, with a dipole correction. Its k-mesh is 2×2 shifted for structures and 3×3 shifted for energies, which are extrapolated from a Gaussian smearing of 0.2 eV. Each energy had a search for lower electronic states. rev-vdW-DF2's also tested for a magnet, and the other methods have spin only where it found one. Wavenumbers are with the slab held still, so by the reduced mass the stretch of a bond to one of its atoms is too low, by up to about half where that atom is much the lighter. Reactants and products are each at their lowest found, and apart, from runs that aren't among those timed here. Free molecules and solids were relaxed in rev-vdW-DF2 too, in cells and meshes of their own, and each method has one cutoff for them and the slab. Atoms count as bonded within 1.22 times the sum of their covalent radii plus 0.1 Å, and hollows of different stacking aren't told apart.", "search": "The learned potential PET-MAD began 18 scans and 40 guesses with the bonds half made, and refined the lowest, which it also tried at 24 other places. Another learned potential climbed from 32 copies of the lowest tops. DFT tried 4 of the lowest paths, and a lower one may exist. Moves between sites and conformers are taken to be faster than the step. One calculator jumped between all these structures, which is the likely cause of any warning on its trajectory's energy.", "known_errors": ["Against 15 barriers of small molecules on Ru, Rh, Ir and NiAl, derived from measurements (three are those of functionals that match molecular beams, one of them RPBE), the mean absolute error was 0.41 eV (46% of the mean size) in rev-vdW-DF2, 0.50 (55%) in r²SCAN+rVV10, 0.35 (39%) in optB88-vdW and 0.16 (18%) in RPBE. On average rev-vdW-DF2 put the 7 from the gas 0.56 eV (77%) too low, the 5 splittings on the surface 0.29 eV (31%) too low and the 3 recombinations 0.28 eV (22%) too high. In rev-vdW-DF2, 29 differences between them of over 0.2 eV (0.87 on average) were 58% off, and 86% had the right sign. So rev-vdW-DF2 missed our pass mark (0.2 eV and 25%, with differences under 50% off and 85% right in sign). RPBE met it. Trends between faces are barely tested. No measured case had a halogen, a precursor or a large ligand, or was on Mo or a silicide.", "A random 162 steps were searched again on PET-MAD alone, about three times as hard and from another seed. In rev-vdW-DF2 its top was over 0.1 eV lower (about 14% of a typical barrier) in 24, and that much higher in 11. Only 10 of the lower ones were converged saddles that lead to the products, and those were at most 0.5 eV lower.", "As a test of the program alone, VASP made r²SCAN+rVV10 single points on the same structures for 1099 steps of smaller fragments without spin. Its barriers differed from our DFT code's by a mean 0.004 eV (0.6% of their mean size), and by at most 0.03."], "outcome": "The top is a saddle that was converged on DFT's forces, with a negative curvature along its mode. DFT relaxations from its two sides gave the structures before and after it. Those could stop at 0.05 eV/Å, so either may be a shelf and no true minimum.", "top_above_the_reactants_eV": {"rev-vdW-DF2": 1.03, "r²SCAN+rVV10": 1.12, "optB88-vdW": 1.01, "RPBE": 1.42, "range": "0.41 eV, 36% of their mean size (0.11 eV without RPBE)"}, "top_above_the_free_molecule_eV": {"rev-vdW-DF2": -0.4, "r²SCAN+rVV10": -0.38, "optB88-vdW": -0.37, "RPBE": 0.39, "range": "0.79 eV, 205% of their mean size (0.03 eV without RPBE)", "signs": "differ, but only by RPBE's"}, "reaction_energy_eV": {"rev-vdW-DF2": -0.95, "r²SCAN+rVV10": -1.0, "optB88-vdW": -1.1, "RPBE": -0.44, "range": "0.66 eV, 76% of their mean size (0.15 eV without RPBE)", "signs": "agree"}, "rates": {"about": "By transition-state theory, at kT/h over the highest in free energy of the top and the two sides, with no tunnelling, diffusion or count of equivalent paths. Where two fragments meet, a constant is per site, and is to be multiplied by both coverages. The adsorbate's atoms vibrate harmonically on a rigid slab, with imaginary modes and those under 50 cm⁻¹ raised to that, which understates the entropy of what is loosely bound.", "°C": [200, 300, 400], "forward": {"rev-vdW-DF2_zero_point_change_to_the_top_eV": -0.06, "rev-vdW-DF2_prefactor_over_the_top_at_300_°C_per_s": "4.2e+11", "log10_rate_constant_per_s": {"rev-vdW-DF2": [1.3, 3.1, 4.4], "r²SCAN+rVV10": [0.3, 2.3, 3.7], "optB88-vdW": [1.4, 3.2, 4.5], "RPBE": [-2.9, -0.4, 1.4], "range": [4.3, 3.6, 3.1], "range_without_RPBE": [1.1, 0.9, 0.8]}}, "backward": {"rev-vdW-DF2_zero_point_change_to_the_top_eV": -0.03, "rev-vdW-DF2_prefactor_over_the_top_at_300_°C_per_s": "7.3e+12", "log10_rate_constant_per_s": {"rev-vdW-DF2": [-7.9, -4.2, -1.7], "r²SCAN+rVV10": [-9.4, -5.5, -2.7], "optB88-vdW": [-9.3, -5.4, -2.7], "RPBE": [-6.7, -3.3, -0.8], "range": [2.7, 2.2, 1.9], "range_without_RPBE": [1.5, 1.3, 1.0]}}, "from_the_gas": {"about": "Of an ideal gas that is trapped at every collision, and then either leaves or takes this step, on 15 sites a nm².", "collisions_per_site_and_s_at_10_Pa": [15000.0, 14000.0, 13000.0], "log10_chance_per_collision": {"rev-vdW-DF2": [-0.3, -0.7, -1.1], "r²SCAN+rVV10": [-0.4, -0.9, -1.2], "optB88-vdW": [-0.4, -0.9, -1.3], "RPBE": [-8.3, -7.5, -7.0], "range": [8.0, 6.8, 5.9], "range_without_RPBE": [0.1, 0.2, 0.2]}}}, "in_rev-vdW-DF2": {"apart": {"CO*": "C to 1 Ta", "C*": "C to 1 Si and 2 Ta", "O*": "O to 1 Si and 2 Ta"}, "along_the_path": {"before": {"eV_against_the_top_on_the_structures_mesh": -0.53, "parting_C1–O2_Å": 1.29, "bonded": "C to 1 Si and 2 Ta; O to 1 Ta"}, "top": {"eV_against_the_top_on_the_structures_mesh": 0.0, "parting_C1–O2_Å": 1.74, "bonded": "C to 1 Si and 2 Ta; O to 1 Si and 1 Ta"}, "after": {"eV_against_the_top_on_the_structures_mesh": -1.37, "parting_C1–O2_Å": 2.91, "bonded": "C to 1 Si and 2 Ta; O to 1 Si and 1 Ta"}}, "at_the_top": {"bonds_to_the_slab_Å": {"C1–Si(s)": [1.85], "C1–Ta(s)": [2.1, 2.15], "O2–Si(s)": [1.77], "O2–Ta(s)": [2.19]}, "own_bonds_Å": {"C1–O2": 1.74}, "bader_charge_e": -2.4, "bader_charges_e": {"C1": -1.24, "O2": -1.16}, "work_function_eV": {"clean": 4.94, "with_it": 4.94}, "d_band_centre_of_the_bonded_atoms_when_clean_eV": 0.59, "largest_move_of_a_slab_atom_Å": 0.22, "wavenumbers_cm-1": "444i 311 404 475 529 581", "structure_Å": "C1 0.00 0.00 -0.03; O2 1.47 0.72 0.56; Ta(s) -1.30 0.71 -1.52; Ta(s) 1.70 -0.50 -1.24; Si(s) -0.72 -1.70 -0.19; Si(s) 2.33 1.99 -0.33"}}, "notes": ["No barrier was sought between the gas and its adsorbed state."], "notes_on_the_results": {"doubts": ["C* moves an atom of the slab by 0.83 Å, so it doesn't simply lie on the face as that was cut.", "O* moves an atom of the slab by 0.77 Å, so it doesn't simply lie on the face as that was cut."]}, "run_times": ["a search for a fragment's poses with the learned potential PET-MAD (89 atoms): 212 s on 16 vCPUs (AMD EPYC).", "a search for a step's saddles with the learned potential PET-MAD (89 atoms): 816 s on 16 vCPUs (AMD EPYC).", "rev-vdW-DF2 search for a saddle and its ends in our DFT code, with the learned potential PET-MAD choosing the steps, 2 runs (89 atoms): 460 to 1,944 s each on 16 vCPUs (AMD EPYC, Intel Xeon).", "rev-vdW-DF2 relaxation of a slab in our DFT code (87 atoms): 36 s on 16 vCPUs (AMD EPYC).", "rev-vdW-DF2 single point on a slab in our DFT code, with a search for lower electronic states, 3 runs (87 to 89 atoms): 24 to 337 s each on 16 vCPUs (AMD EPYC).", "r²SCAN+rVV10 single point on a slab in our DFT code, with a search for lower electronic states, 2 runs (87 to 89 atoms): 109 to 154 s each on 16 vCPUs (AMD EPYC).", "optB88-vdW single point on a slab in our DFT code, with a search for lower electronic states, 2 runs (87 to 89 atoms): 45 to 102 s each on 16 vCPUs (AMD EPYC).", "RPBE single point on a slab in our DFT code, with a search for lower electronic states, 2 runs (87 to 89 atoms): 39 to 51 s each on 16 vCPUs (AMD EPYC).", "searches for saddles and their ends with a learned potential, and not DFT (89 atoms): 5 s on one shared H100.", "rev-vdW-DF2 force constants of an adsorbate by finite differences in our DFT code (89 atoms): 525 s on 16 vCPUs (Intel Xeon)."]}